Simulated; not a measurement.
{"material": "amorphous SrTiO₃", "defect": "interstitial H", "method": "These results are calculated by density functional theory, in the hybrid HSE06 unless a key names another functional. The film is modelled by 6 periodic cells, with no surface, which were chosen from 8 for a low energy and a wide gap. First the learned potential PET-MAD-S 1.6 quenched them from the melt at about 60 K/ps, with springs to keep hot anions from pairing. r²SCAN then aged each by keeping whichever of over 100 local disturbances lowered it, and r²SCAN+rVV10 relaxed it to zero stress. Plain r²SCAN then relaxed its atoms once more. Each site is a random hollow of a cell. The film only relaxes about the defect, and isn't melted or annealed with it, so an impurity that was there during growth may be bonded otherwise. The search can move the defect by a bond or more, and to another place at each charge. Our plane-wave PAW DFT code relaxed each charge at fixed volume and spin, first in r²SCAN (500 eV) from distorted starts and from the neighbouring charges' structures, and then in HSE06 (450 eV) from the best of those, at Γ. Spin–orbit coupling and zero-point motion are left out. Charged cells have Kumagai and Oba's correction, and vertical levels that of Gake et al., both in our own code, with the film's dielectric constants from perturbation theory in r²SCAN, at Γ in one to three of its cells. A carrier that is trapped away from the defect gets a point charge of its own, even in a neutral cell. Where such a neutral has one pair and no spin, the defect's point charge is shifted by the dipole of the ions' moves. With a distant carrier the correction is rough, and can be off by more than the error stated below.", "known_error": "In our tests, mostly on vacancies, H and main-group guests in oxides and nitrides, a site's thermodynamic level in HSE06 moved by 0.05 eV in VASP at the same structures (root mean square), by 0.2 in a cell four times as large, and by 0.2 with 60% more starts, which moved a mean of six sites by 0.1. Most hardly moved, and a few by 1 eV or more. Those starts moved HSE06's vertical levels by 0.4 eV, and formation energies in both HSE06 and r²SCAN by 0.2, apart from two sites in Si₃N₄. Where we compared them, HSE06's gaps of such cells lay from about 1.5 eV under measured ones (SiO₂ and AlN) to about 1 over (Nb₂O₅), so whether a level near an edge is in a real film's gap isn't settled.", "check_against_measurements": "In HSE06, eleven vertical levels in amorphous oxides were 0.9 eV from measured absorption, photoemission and detrapping energies (root mean square), which misses our bar of 0.6, though an absorption also has the attraction that these leave out. The error in a change was 1.2 eV, against 2.1 for predicting none. HSE06's thermodynamic levels in two silicate glasses failed against redox potentials in melts: under 80% of pairs were in order, and changes were worse than predicting none. A melt compensates each charge and these cells don't, and the errors follow the defect's charge, by about 1 eV for each unit.", "definitions": "A level is the Fermi level at which two relaxed charges are equal in energy, whatever barrier lies between them. A vertical level keeps the atoms of its first charge, and has no attraction between electron and hole. Each method's edges are its own highest filled and lowest empty levels of the same cell with nothing added. They can be tail states, and they and the film's own traps can lie on the miscoordinated atoms that a fast quench leaves. U is the level at which a charge gains an electron less that at which it loses one. It is given only at sites where every carrier is on or beside the defect, so its mean needn't be the difference of the mean levels. A carrier counts as spread if under about half of it lies in a sphere of 15 atoms' volume. So small a cell can't hold a shallow, hydrogen-like state. A state with no unpaired electron is spin-restricted. Each method has its own state of each charge, which is the lowest that it found before any correction, except that one with a spread carrier has to be 0.7 eV lower to count, and one with a carrier trapped elsewhere 0.5 eV. Charges that weren't tried can be lower, as the film itself can trap further carriers. A bond is any contact within 0.45 Å of the covalent radii's sum that no third atom bridges at over 80°. But two cations, or two anions, that have two N or O neighbours in common count as bonded only if they share a filled orbital near the gap. Formation energies have the Fermi level at the method's own valence edge, and exchange atoms with H₂ molecules. They leave out what the glass itself gained, where undoing the defect shows a gain. An atom's spin or share is that in its Voronoi cell. Where a state lists contacts between the film's cations, two that have an N or O neighbour in common appear only if they share a filled orbital near the gap. A real bond can be missing from that list.", "charges_tried": ["+1", "0", "−1"], "site": "2 of 6", "place_angstrom": [3.92, 2.81, 8.96], "the_host_cells_atoms_by_number_of_bonds_in_r2scan": {"O": {"3": 7, "4": 38, "5": 17, "6": 1}, "Sr": {"6": 3, "7": 11, "8": 7}, "Ti": {"5": 13, "6": 8}}, "structure_before_relaxing_made_from_the_r2scan_host": {"lattice_angstrom": [[11.534, 0.091, -0.098], [0.096, 11.229, 0.126], [-0.103, 0.135, 11.488]], "positions_angstrom": {"O1": [8.38, 7.95, 10.13], "O2": [4.61, 2.37, 6.83], "O3": [7.2, 2.28, 3.67], "O4": [6.76, 10.89, 2.74], "O5": [7.69, 5.24, 9.97], "O6": [11.36, -0.36, 6.58], "O7": [10.7, 9.31, 10.95], "O8": [5.67, 4.85, 3.62], "O9": [4.94, 5.02, 6.46], "O10": [11.54, 4.86, 2.62], "O11": [4.14, 9.87, 1.78], "O12": [8.51, 5.2, 7.33], "O13": [3.15, 4.48, 2.19], "O14": [4.56, 5.57, 9.33], "O15": [10.23, 6.51, 8.68], "O16": [1.41, 1.75, 7.36], "O17": [5.02, 7.64, 6.05], "O18": [3.76, 7.0, 0.78], "O19": [5.46, 4.65, 0.82], "O20": [0.33, 8.1, 3.6], "O21": [6.53, 7.17, 8.21], "O22": [9.81, 6.85, 0.97], "O23": [11.4, 7.83, 6.53], "O24": [1.62, 9.09, 1.48], "O25": [8.96, 10.91, 8.82], "O26": [3.19, 9.41, 5.49], "O27": [11.47, 4.99, 6.57], "O28": [7.62, 8.98, 4.73], "O29": [4.01, 6.8, 3.72], "O30": [1.6, 4.91, 4.54], "O31": [1.08, 2.58, 1.64], "O32": [8.16, 2.4, 9.45], "O33": [10.43, 3.26, 4.6], "O34": [7.47, 1.26, 6.22], "O35": [4.3, 1.91, 1.58], "O36": [8.81, 4.68, 2.22], "O37": [8.95, 0.12, 3.73], "O38": [-1.6, 1.86, 7.68], "O39": [2.69, 11.01, 11.24], "O40": [9.75, 9.31, 2.16], "O41": [7.08, 6.46, 5.16], "O42": [8.62, 1.1, 1.15], "O43": [3.93, 11.09, 7.53], "O44": [9.85, 6.05, 4.87], "O45": [2.6, 3.55, 10.88], "O46": [1.91, 8.58, 10.61], "O47": [6.22, 7.1, 2.01], "O48": [0.29, 2.51, 9.98], "O49": [0.62, 5.16, 0.01], "O50": [7.99, 9.84, 0.37], "O51": [10.23, 3.5, 0.21], "O52": [2.38, 2.31, 4.07], "O53": [5.19, 2.52, 10.67], "O54": [3.86, 8.23, 8.31], "O55": [6.14, 9.72, 6.91], "O56": [5.38, 0.42, 4.87], "O57": [0.51, 10.89, 3.69], "O58": [8.76, 8.02, 7.04], "O59": [0.46, 11.06, 9.52], "O60": [2.68, 6.05, 7.46], "O61": [5.0, 9.24, 10.86], "O62": [0.21, 11.08, 0.99], "O63": [6.3, 0.81, 8.45], "Sr64": [5.18, 9.21, 3.76], "Sr65": [6.05, 3.64, 8.62], "Sr66": [1.92, 0.25, 5.49], "Sr67": [8.41, 7.09, 3.1], "Sr68": [1.54, 6.69, 1.9], "Sr69": [2.83, 1.34, 9.32], "Sr70": [2.33, 0.44, 1.95], "Sr71": [2.2, 6.3, 9.93], "Sr72": [10.47, 1.81, 2.69], "Sr73": [7.65, 3.33, 0.41], "Sr74": [10.14, 9.52, 5.13], "Sr75": [10.64, 9.05, 8.55], "Sr76": [5.95, 6.85, 10.92], "Sr77": [9.91, 0.92, 10.69], "Sr78": [8.11, 4.1, 5.07], "Sr79": [2.45, 3.83, 6.55], "Sr80": [1.92, 7.34, 5.42], "Sr81": [4.8, 2.63, 3.85], "Sr82": [10.02, 4.0, 8.96], "Sr83": [5.58, 0.08, 0.41], "Sr84": [6.84, 9.65, 9.26], "Ti85": [10.31, 6.44, 6.81], "Ti86": [1.03, 10.15, 11.15], "Ti87": [4.27, 9.33, 6.96], "Ti88": [4.43, 6.47, 7.77], "Ti89": [-0.35, 4.73, 4.76], "Ti90": [0.15, 9.56, 2.52], "Ti91": [4.87, 5.97, 2.19], "Ti92": [7.12, 8.12, 6.22], "Ti93": [3.61, 8.89, 0.33], "Ti94": [4.18, 3.4, 11.87], "Ti95": [9.34, 8.48, 0.13], "Ti96": [5.41, 0.78, 6.79], "Ti97": [8.18, 6.44, 8.71], "Ti98": [11.46, 0.96, 7.76], "Ti99": [0.76, 3.48, 11.42], "Ti100": [7.25, 0.69, 4.36], "Ti101": [10.25, 5.04, 1.25], "Ti102": [8.2, 1.19, 8.06], "Ti103": [8.43, 10.74, 2.06], "Ti104": [5.31, 6.03, 5.0], "Ti105": [1.8, 3.7, 3.04], "H106": [3.92, 2.81, 8.96]}}, "gap_in_hse06_ev": 5.0, "gap_in_r2scan_ev": 3.65, "levels": [{"charges": "+1/0", "above_valence_edge_in_hse06_ev": 3.97, "below_conduction_edge_in_hse06_ev": 1.03, "above_valence_edge_in_r2scan_ev": 3.3, "notes_on_hse06": ["Here the spin changes on the atoms beside the H, and hardly on the H itself."]}, {"charges": "0/−1", "above_valence_edge_in_hse06_ev": 3.34, "below_conduction_edge_in_hse06_ev": 1.67, "above_valence_edge_in_r2scan_ev": 2.33, "notes_on_hse06": ["Here the spin changes on the atoms beside the H, and hardly on the H itself."]}, {"charges": "+1/−1", "above_valence_edge_in_hse06_ev": 3.65, "below_conduction_edge_in_hse06_ev": 1.35, "above_valence_edge_in_r2scan_ev": 2.82}], "vertical_levels": [{"from_charge": "0", "to_charge": "+1", "above_valence_edge_in_hse06_ev": 2.67, "below_conduction_edge_in_hse06_ev": 2.33}, {"from_charge": "−1", "to_charge": "0", "above_valence_edge_in_hse06_ev": 0.27, "below_conduction_edge_in_hse06_ev": 4.73}], "u_by_charge_in_hse06_ev": {"0": -0.63}, "gained_by_the_glass_itself_in_hse06_ev": 0.03, "states_in_hse06": [{"charge": "+1", "unpaired_electrons": 0, "carriers": "on or beside the defect", "lowest_of_the_charges_tried_at_fermi_levels": "below 3.65 eV", "formation_energy_in_hse06_ev": -3.27, "formation_energy_in_r2scan_ev": -2.41, "correction_included_in_hse06_ev": 0.1, "bonds_of_the_added_H": "O at 0.97 Å", "unpaired_electrons_tried_in_either_method": [0], "starts": {"HSE06": 2, "r²SCAN": 21}, "largest_force_ev_per_angstrom": 0.046, "relaxed_positions_of_atoms_that_moved_over_0.15_angstrom": {"O2": [4.7, 2.33, 6.67], "O7": [10.76, 9.11, 10.89], "O14": [4.49, 5.46, 9.44], "O18": [3.84, 7.13, 1.01], "O21": [6.4, 7.09, 8.36], "O23": [11.45, 7.81, 6.7], "O25": [8.86, 10.94, 8.97], "O34": [7.52, 1.07, 6.24], "O45": [2.76, 3.39, 10.81], "O49": [0.8, 5.17, -0.4], "O53": [5.38, 2.57, 10.79], "O54": [3.67, 8.22, 8.27], "Sr68": [1.48, 6.71, 1.42], "Sr71": [1.24, 6.79, 9.18], "Sr75": [10.38, 9.17, 8.51], "Sr77": [9.97, 1.07, 10.68], "Ti99": [0.93, 3.55, 11.3], "H106": [3.72, 4.98, 9.77]}}, {"charge": "0", "unpaired_electrons": 1, "carriers": "on or beside the defect", "formation_energy_in_hse06_ev": 0.7, "formation_energy_in_r2scan_ev": 0.89, "bonds_of_the_added_H": "O at 0.96 Å", "atoms_with_most_spin": [{"atom": "Ti88", "spin": 0.78, "from_the_added_atom_angstrom": 2.8, "bonds": "O at 1.84, O at 2.05, O at 2.06, O at 2.09, O at 2.11, O at 2.17 Å"}], "other_minima": [{"uncorrected_energy_over_this_in_hse06_ev": 0.27, "unpaired_electrons": 1}], "unpaired_electrons_tried_in_either_method": [1], "starts": {"HSE06": 3, "r²SCAN": 24}, "largest_force_ev_per_angstrom": 0.039, "relaxed_positions_of_atoms_that_moved_over_0.15_angstrom": {"O2": [4.65, 2.26, 6.7], "O7": [10.73, 9.17, 10.91], "O9": [5.15, 4.9, 6.49], "O14": [4.45, 5.33, 9.43], "O18": [3.82, 7.13, 0.97], "O21": [6.42, 7.11, 8.33], "O23": [11.48, 7.81, 6.7], "O25": [8.87, 10.94, 8.95], "O34": [7.52, 1.05, 6.25], "O45": [2.76, 3.26, 10.82], "O46": [1.88, 8.49, 10.73], "O49": [0.9, 5.13, -0.54], "O51": [10.18, 3.68, 0.18], "O53": [5.41, 2.52, 10.81], "O54": [3.59, 8.25, 8.27], "O60": [2.74, 5.98, 7.22], "Sr68": [1.46, 6.69, 1.3], "Sr69": [2.86, 1.18, 9.26], "Sr71": [1.42, 6.83, 9.02], "Sr75": [10.4, 9.15, 8.53], "Sr76": [5.8, 6.82, 10.93], "Sr80": [1.93, 7.31, 5.22], "Ti99": [0.94, 3.52, 11.25], "Ti101": [10.13, 5.03, 1.37], "H106": [3.68, 4.87, 9.76]}}, {"charge": "−1", "unpaired_electrons": 0, "lowest_of_the_charges_tried_at_fermi_levels": "above 3.65 eV", "formation_energy_in_hse06_ev": 4.04, "formation_energy_in_r2scan_ev": 3.22, "correction_included_in_hse06_ev": 0.11, "bonds_of_the_added_H": "Sr at 2.26, Sr at 2.27, Sr at 2.35 Å", "unpaired_electrons_tried_in_either_method": [0, 2], "starts": {"HSE06": 1, "r²SCAN": 17}, "largest_force_ev_per_angstrom": 0.012, "relaxed_positions_of_atoms_that_moved_over_0.15_angstrom": {"O2": [5.0, 2.44, 6.42], "O9": [4.94, 5.15, 6.57], "O14": [4.56, 5.83, 9.41], "O34": [7.59, 1.02, 6.18], "O43": [3.98, 11.22, 7.34], "O45": [2.58, 3.49, 11.12], "O53": [5.28, 2.54, 10.82], "O54": [3.9, 8.42, 8.25], "O56": [5.48, 0.3, 4.77], "Sr65": [5.81, 3.62, 8.63], "Sr69": [2.63, 1.44, 9.38], "Ti88": [4.44, 6.62, 7.83], "Ti96": [5.54, 0.8, 6.67], "H106": [3.47, 3.41, 8.62]}}]}